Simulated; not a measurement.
{"step": "CH3OH* → CH3O* + H*", "covered_by": "(Cp)*, 4 in the cell, or 2.3 a nm²", "abbreviations": {"Cp": "cyclopentadienyl, C5H5"}, "face": "Mo(110)", "about": "Part of a network of reactions for the thermal atomic layer deposition of Mo on itself. The slab was cut from the crystal at rev-vdW-DF2's lattice (a = 3.149 Å), and is 6.7 Å thick, with its lowest 50% of atoms held. In rev-vdW-DF2's tests of this slab with Cl, CO and an adatom, a finer k-mesh than the energies' moved an energy of adsorption by up to 0.03 eV (1.5%), a wider cell (where the site was the same) by 0.02 eV (0.8%), and more held layers by 0.02 eV (0.9%), where the percentages are of those energies' mean size. ", "method": "Plane-wave PAW DFT in our DFT code. rev-vdW-DF2 made the structures and vibrations, from starts that learned potentials proposed, and r²SCAN+rVV10, optB88-vdW and RPBE are single points on those structures. optB88-vdW is close kin to rev-vdW-DF2, so their agreement shows little. RPBE has no dispersion, so it binds large fragments too weakly, to the slab and to each other. A star marks what is adsorbed. Energies are electronic, with no zero-point energy unless they say so. PET-MAD ran with D3 dispersion. The slab is Mo100, with its lowest 50 atoms held, in a cell of 1.75 nm² by 25 Å, with a dipole correction. Its k-mesh is 2×2 shifted for structures and 3×3 for energies, which are extrapolated from a Gaussian smearing of 0.2 eV. Each energy had a search for lower electronic states. rev-vdW-DF2's also tested for a magnet, and the other methods have spin only where it found one. In a bond or a structure the slab's atoms are marked (s) and the layer's (l), and z is from the slab's highest atom under the layer alone. Atoms count as bonded within 1.22 times the sum of their covalent radii plus 0.1 Å, and hollows of different stacking aren't told apart. Wavenumbers are with the slab held still, so by the reduced mass the stretch of a bond to one of its atoms is too low, by up to about half where that atom is much the lighter. The layer is held still too, so the stretch of a heavy atom's bond to one of its light atoms can be several times too low. The layer's copies are spectators, and whatever the equation names is added to them. Every structure has that same count, which stay whole on the slab but are arranged anew, and its energy is taken against the layer alone, as its own search arranged it, which needn't be the lowest way. What is added can squeeze the spectators into the rest of a small cell, which can cost more than on a wide face at this coverage. Only a metal atom that is added, bare or in a complex, may bond to spectators, and not if one of its ligands is their like. Any other bond to one counts as another species, and so as another step. Whether such a layer would form, or last at a process's temperature, isn't tested here. Each reactant and product is at its lowest found, in a cell of its own with the whole layer.", "the_layer_alone_in_rev-vdW-DF2": {"copies_by_their_bonds": {"C to 1 Mo; C to 2 Mo (×4)": 4}}, "search": "The learned potential PET-MAD began 18 scans and 40 guesses with the bonds half made, tried tops in 112 further arrangements of the spectators, and refined the lowest. DFT tried 3 of its lowest paths, and a lower one may exist. Moves between sites, of the spectators too, are taken to be faster than the step.", "known_errors": ["Against 15 barriers of small molecules on Ru, Rh, Ir and NiAl, derived from measurements (three are those of functionals that match molecular beams, one of them RPBE), the mean absolute error was 0.41 eV (46% of the mean size) in rev-vdW-DF2, 0.50 (55%) in r²SCAN+rVV10, 0.35 (39%) in optB88-vdW and 0.16 (18%) in RPBE. On average rev-vdW-DF2 put the 7 from the gas 0.56 eV (77%) too low, the 5 splittings on the surface 0.29 eV (31%) too low and the 3 recombinations 0.28 eV (22%) too high. In rev-vdW-DF2, 29 differences between them of over 0.2 eV (0.87 on average) were 58% off, and 86% had the right sign. So rev-vdW-DF2 missed our pass mark (0.2 eV and 25%, with differences under 50% off and 85% right in sign). RPBE met it. Trends between faces are barely tested. No measured case had a halogen, a precursor or a large ligand, or was on Mo or a silicide.", "That check is of clean faces. Among spectators only two values were checked, water's binding among O on Ru and CO's barrier to burning among O on Rh (with 0.44 of a layer, against the measured 0.5), and the mean absolute error was 0.18 eV (20% of the mean size) in rev-vdW-DF2, 0.33 (37%) in r²SCAN+rVV10, 0.18 (21%) in optB88-vdW and 0.27 (30%) in RPBE. These are too few for a pass.", "A lower arrangement may exist. A fragment that is no step's reactant has seldom had such a start.", "Of 161 random states and tops on covered faces, a search twice as long from another seed found one lower by over 0.1 eV for 29 (18%), by 1.12 eV at most, and only a higher one for 25. It found one for 1 of the 2 that had none.", "In 14 random cases with no spin in the narrower cells, VASP's r²SCAN+rVV10 gave the saddles' heights over their two ends within 0.008 eV of this program's on average (1.0% of their mean size), and 0.04 eV at worst."], "outcome": "The top is a saddle that was converged on DFT's forces, with a negative curvature along its mode. DFT relaxations from its two sides gave the structures before and after it. Those could stop at 0.05 eV/Å, so either may be a shelf and no true minimum.", "top_above_the_reactants_eV": {"covered": {"rev-vdW-DF2": 0.4, "r²SCAN+rVV10": 0.41, "optB88-vdW": 0.47, "RPBE": 0.44, "range": "0.07 eV, 16% of their mean size (0.07 eV without RPBE)"}, "clean": {"rev-vdW-DF2": 0.25, "r²SCAN+rVV10": 0.25, "optB88-vdW": 0.28, "RPBE": 0.41}}, "top_above_the_free_molecule_eV": {"covered": {"rev-vdW-DF2": -0.34, "r²SCAN+rVV10": -0.43, "optB88-vdW": -0.34, "RPBE": 0.56, "range": "0.99 eV, 237% of their mean size (0.09 eV without RPBE)", "signs": "differ, but only by RPBE's"}, "clean": {"rev-vdW-DF2": -0.6, "r²SCAN+rVV10": -0.72, "optB88-vdW": -0.59, "RPBE": 0.13}}, "top_above_the_products_eV": {"covered": {"rev-vdW-DF2": 1.93, "r²SCAN+rVV10": 2.08, "optB88-vdW": 1.99, "RPBE": 1.7, "range": "0.38 eV, 20% of their mean size (0.15 eV without RPBE)"}, "clean": {"rev-vdW-DF2": 1.82, "r²SCAN+rVV10": 1.94, "optB88-vdW": 1.86, "RPBE": 1.7}}, "reaction_energy_eV": {"covered": {"rev-vdW-DF2": -1.53, "r²SCAN+rVV10": -1.67, "optB88-vdW": -1.52, "RPBE": -1.26, "range": "0.41 eV, 27% of their mean size (0.15 eV without RPBE)", "signs": "agree"}, "clean": {"rev-vdW-DF2": -1.57, "r²SCAN+rVV10": -1.69, "optB88-vdW": -1.58, "RPBE": -1.29}}, "rise_of_the_top_from_the_clean_face_eV": {"rev-vdW-DF2": 0.26, "r²SCAN+rVV10": 0.28, "optB88-vdW": 0.25, "RPBE": 0.43, "range": "0.18 eV, 59% of their mean size (0.03 eV without RPBE)", "signs": "agree"}, "rates": {"about": "By transition-state theory, at kT/h over the highest in free energy of the top and the two sides, with no tunnelling, diffusion or count of equivalent paths. Where two fragments meet, a constant is per site, and is to be multiplied by both coverages. The adsorbate's atoms vibrate harmonically on a rigid slab, with imaginary modes and those under 50 cm⁻¹ raised to that, which understates the entropy of what is loosely bound. They leave out the layer's own vibrations and the entropy of its arrangements.", "°C": [200, 300, 400], "forward": {"rev-vdW-DF2_zero_point_change_to_the_top_eV": -0.18, "rev-vdW-DF2_prefactor_over_the_top_at_300_°C_per_s": "8.3e+12", "log10_rate_constant_per_s": {"rev-vdW-DF2": [10.4, 10.9, 11.3], "r²SCAN+rVV10": [10.4, 10.9, 11.2], "optB88-vdW": [9.8, 10.4, 10.8], "RPBE": [10.0, 10.6, 11.0], "range": [0.6, 0.5, 0.5], "range_without_RPBE": [0.6, 0.5, 0.5]}}, "backward": {"rev-vdW-DF2_zero_point_change_to_the_top_eV": -0.05, "rev-vdW-DF2_prefactor_over_the_top_at_300_°C_per_s": "2.3e+13", "log10_rate_constant_per_s": {"rev-vdW-DF2": [-6.7, -3.2, -0.7], "r²SCAN+rVV10": [-8.3, -4.4, -1.7], "optB88-vdW": [-7.4, -3.7, -1.1], "RPBE": [-4.3, -1.2, 1.0], "range": [4.0, 3.2, 2.7], "range_without_RPBE": [1.6, 1.2, 1.0]}}, "from_the_gas": {"about": "Of an ideal gas that is trapped at every collision, and then either leaves or takes this step, on 15 sites a nm². It assumes a free way to where the path begins, which may be a ready hole in the layer, so the real chance may be orders of magnitude lower.", "collisions_per_site_and_s_at_10_Pa": [14000.0, 13000.0, 12000.0], "log10_chance_per_collision_if_the_way_in_is_free": {"rev-vdW-DF2": [0.0, -0.2, -0.4], "r²SCAN+rVV10": [0.0, 0.0, -0.1], "optB88-vdW": [0.0, -0.1, -0.3], "RPBE": [-8.5, -7.5, -6.8], "range": [8.5, 7.5, 6.7], "range_without_RPBE": [0.0, 0.2, 0.3]}}}, "in_rev-vdW-DF2": {"apart": {"CH3OH*": "O to 1 Mo", "CH3O*": "O to 3 Mo", "H*": "H to 3 Mo"}, "along_the_path": {"before": {"eV_against_the_top_on_the_structures_mesh": -0.11, "parting_O5–H6_Å": 1.0, "bonded": "O to 2 Mo"}, "top": {"eV_against_the_top_on_the_structures_mesh": 0.0, "parting_O5–H6_Å": 1.17, "bonded": "O to 2 Mo"}, "after": {"eV_against_the_top_on_the_structures_mesh": -1.68, "parting_O5–H6_Å": 2.96, "bonded": "O to 3 Mo; H to 3 Mo"}}, "at_the_top": {"bonds_to_the_slab_Å": {"O5–Mo(s)": [2.32, 2.34]}, "own_bonds_Å": {"C1–H2": 1.1, "C1–H3": 1.1, "C1–H4": 1.1, "C1–O5": 1.44, "O5–H6": 1.17}, "bader_charge_e": -0.34, "bader_charges_e": {"C1": 0.45, "H2": 0.01, "H3": 0.02, "H4": 0.02, "O5": -1.11, "H6": 0.27}, "work_function_eV": {"the_layer_alone": 3.47, "with_it": 3.35}, "wavenumbers_cm-1": "996i 78 105 158 186 250 296 732 932 1091 1114 1324 1398 1423 1432 2915 2994 3001", "to_the_nearest_spectators_Å": ["H2–H(l) 2.47", "H6–C(l) 2.54", "H3–H(l) 2.68"], "structure_Å": "C1 0.00 0.00 3.05; H2 1.01 -0.19 3.43; H3 -0.75 -0.45 3.72; H4 -0.17 1.08 2.97; O5 -0.13 -0.57 1.73; H6 0.51 -1.52 1.44; Mo(s) -1.51 -0.09 -0.06; Mo(s) 1.21 -0.14 -0.15; H(l) 2.55 1.60 2.70; C(l) 2.60 -2.73 2.23; H(l) -2.77 -1.88 2.68"}}, "notes": ["Some of the clean face's values are from a cell of another width.", "In RPBE the reactant lies above the free molecule at this structure, so barriers and rates from that state mean little there."], "doubts": ["The barrier to getting through the layer from the gas has no estimate here, and may be what limits this step."], "run_times": ["a search for a fragment's layers with the learned potential PET-MAD (190 atoms): 2,971 s on 16 vCPUs (AMD EPYC).", "anneals by molecular dynamics, and relaxations with a learned potential, and not DFT (140 atoms): 164 s on one shared H100.", "relaxations with a learned potential, and not DFT (140 atoms): 1 s on one shared H100.", "rev-vdW-DF2 relaxation of a slab in our DFT code, 4 runs (140 atoms): 162 to 389 s each on 16 vCPUs (AMD EPYC).", "rev-vdW-DF2 single point on a slab in our DFT code, with a search for lower electronic states, 3 runs (140 to 146 atoms): 88 to 1,108 s each on 16 vCPUs (AMD EPYC).", "a search for a fragment's poses with the learned potential PET-MAD (106 atoms): 229 s on 16 vCPUs (AMD EPYC).", "a search for a step's saddles with the learned potential PET-MAD, 2 runs (106 to 146 atoms): 1,126 to 2,185 s each on 16 vCPUs (AMD EPYC).", "a search for a fragment's poses among spectators with the learned potential PET-MAD (146 atoms): 1,082 s on 16 vCPUs (AMD EPYC).", "rev-vdW-DF2 search for a saddle and its ends in our DFT code, with the learned potential PET-MAD choosing the steps (146 atoms): 8,685 s on 16 vCPUs (Intel Xeon).", "r²SCAN+rVV10 single point on a slab in our DFT code, with a search for lower electronic states, 2 runs (140 to 146 atoms): 330 to 440 s each on 16 vCPUs (AMD EPYC).", "optB88-vdW single point on a slab in our DFT code, with a search for lower electronic states, 2 runs (140 to 146 atoms): 108 to 284 s each on 16 vCPUs (AMD EPYC, Intel Xeon).", "RPBE single point on a slab in our DFT code, with a search for lower electronic states, 2 runs (140 to 146 atoms): 78 to 81 s each on 16 vCPUs (AMD EPYC).", "rev-vdW-DF2 force constants of an adsorbate by finite differences in our DFT code (146 atoms): 1,186 s on 16 vCPUs (AMD EPYC)."]}